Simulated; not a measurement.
{"formula": "SmBiW2O9", "space_group": "Pnma", "property": "relaxed structure and ground state", "method": {"name": "r²SCAN+D3", "program": "our DFT code", "in_general": "The crystal is relaxed with density functional theory in our DFT code, a plane-wave PAW code, using r²SCAN+D3, with spin. That is r²SCAN, a meta-GGA functional, with the D3(BJ) correction for dispersion forces. DFT starts from a learned potential's guess (PET-MAD or PET-OMat) where that lies near the starting structure, and from the starting structure too where the guess goes far. A few collinear magnetic orders are tried wherever a moment survives, and the relaxation keeps the starting symmetry unless such an order lowers it. All this is at 0 K, for perfectly ordered crystals, without zero-point energy, spin–orbit coupling or a Hubbard U. D3 adds an attraction between pairs of atoms, whose strength goes by their elements and their numbers of neighbours. It is used with Becke–Johnson damping and without its three-body term. D4 has one, but its pair terms differ too, since they depend on charges and have other fitted numbers. In the binding between layers, chains or molecules, that difference outweighed the triples in about half of 38 crystals that we compared. For some elements the pairs' strength can change abruptly with the number of neighbours, which put steps of up to 75 meV per atom in the energies of their measured crystals as we scaled the cells. Such steps turned up with Cr, Mn, Fe, Co, Ni, Ge, Mo, Tc, Ru, Pd, In, Sn, W, Re, Tl and Pb, though seldom with some of them.", "caveats": ["Sm's empty 4f level may really lie below the conduction band, and narrow the gap.", "Holding 4f in the core leaves false steps in formation energy. Beyond La's own error against measurement, our sesquioxides in plain r²SCAN are bound too weakly by 0.4 eV for each Pr, 0.25 for Nd and 0.1 for Sm, and too strongly by up to 0.1 for Tb to Er and 0.2 for Tm.", "The steps are smaller in alloys. The energy above competing phases mostly cancels these steps. A frozen 4f shell overstates the lanthanides' contraction. In our r²SCAN tests against measured cells, insulators' volumes were typically 2% too large with Pr or Nd and 1 to 2% too small with Dy to Tm, against 0.5% too large with Y, La or Lu.", "Spin–orbit coupling, which is left out, may narrow this gap. In our tests on 266 insulators with bismuth, pooled over methods from PBE and r²SCAN to hybrids and G₀W₀, it took 0.45 eV off the gap in the median, and up to 1.7.", "Our PAW files hold the 4f electrons of Sm in the core, as those of a trivalent ion, so its 4f moments and levels are left out unless a method treats that shell by name."]}, "notes": ["Sm is calculated as trivalent, with its 4f electrons held in the core, so their moment and levels are left out. Its PAW file is pslibrary's, regenerated by Quantum ESPRESSO 7.5's atomic code with an added f projector that was set by agreement with VASP.", "Holding 4f in the core leaves false steps in formation energy. Beyond La's own error against measurement, our sesquioxides in plain r²SCAN are bound too weakly by 0.4 eV for each Pr, 0.25 for Nd and 0.1 for Sm, and too strongly by up to 0.1 for Tb to Er and 0.2 for Tm. Gd's and Lu's, with 4f in the valence, are 0.15 and 0.2 too weak on that scale. The steps are smaller in alloys. The energy above competing phases mostly cancels these steps. A frozen 4f shell overstates the lanthanides' contraction. In our r²SCAN tests against measured cells, insulators' volumes were typically 2% too large with Pr or Nd and 1 to 2% too small with Dy to Tm, against 0.5% too large with Y, La or Lu. Sm's empty 4f level may really lie below the conduction band, and narrow the gap.", "The dispersion term of r²SCAN+D3 can change abruptly with an atom's number of neighbours. As we scaled measured crystals' cells, this put steps of up to 8 meV per atom in the energies of some with W. We didn't check this crystal or its elements' references for such a step. One could make its cell and energy wrong."], "values": {"volume_Å3_per_atom": 14.03, "density_g_per_cm3": 7.93, "formation_energy_eV_per_atom": -2.516, "band_gap_eV": 3.46, "least_direct_gap_eV": 3.67, "magnetic_order_without_4f_moments": "none"}, "structure": {"cell": {"a": 32.334, "b": 5.651, "c": 3.992}, "sites": [["Sm", "4c", 0.1668, 0.25, 0.2335], ["Bi", "4c", 0.0277, 0.25, 0.8011], ["W", "4c", 0.2939, 0.25, 0.2978], ["W", "4c", 0.4222, 0.25, 0.7972], ["O", "4c", 0.2399, 0.25, 0.2243], ["O", "4c", 0.2978, 0.25, 0.7434], ["O", "4c", 0.428, 0.25, 0.2432], ["O", "8d", 0.0281, 0.522, 0.2356], ["O", "8d", 0.1112, 0.5032, 0.2344], ["O", "8d", 0.1786, 0.0239, 0.7296]], "relaxed_in": "r²SCAN+D3", "starting_structure": "a measured one from the Crystallography Open Database", "before_relaxation": {"space_group": "Pnma", "cell": {"a": 32.38, "b": 5.664, "c": 3.996}, "sites": [["Sm", "4c", 0.1665, 0.25, 0.236], ["Bi", "4c", 0.0275, 0.25, 0.7956], ["W", "4c", 0.294, 0.25, 0.3001], ["W", "4c", 0.4223, 0.25, 0.7982], ["O", "4c", 0.241, 0.25, 0.225], ["O", "4c", 0.2981, 0.25, 0.74], ["O", "4c", 0.4281, 0.25, 0.238], ["O", "8d", 0.028, 0.5203, 0.2371], ["O", "8d", 0.111, 0.5039, 0.24], ["O", "8d", 0.1787, 0.024, 0.733]]}}, "measured": ["Measured at an unlisted temperature: a = 32.380 Å, b = 5.664 Å and c = 3.996 Å (Li et al., Dalton Transactions, 2011; COD 7016237). The relaxed volume is 0.5% smaller. In the measured cell, the relaxed fractional coordinates put every atom within 0.04 Å of its measured place."], "notes_on_the_results": {"notes": ["Relaxed SmBiW₂O₉: space group Pnma, 52 atoms in the primitive cell, 14.03 Å³ per atom, 7.93 g/cm³", "Neighbours: Sm has 7 O at 2.30 to 2.41 Å [2 more O at 3.05 Å]. Bi has 6 O (2 at 2.22, 2 at 2.32 and 2 at 2.73 Å) [2 more O at 3.18 Å]. W1 has 5 O (4 at 1.77 to 1.81 and 1 at 2.22 Å) [WO₅ trigonal bipyramid]. W2 has 6 O (3 at 1.78 to 1.79 and 3 at 2.07 to 2.22 Å) [WO₆ octahedron, uneven bonds, angles 77 to 103°]. O1 and O5 have 1 W at 1.77 to 1.78 Å and 1 Sm at 2.30 to 2.37 Å. O2 and O3 have 2 W (1 at 1.78 to 1.79 and 1 at 2.22 Å) (169 to 173° apart). O4 has 1 W at 2.07 Å and 3 Bi (1 at 2.22, 1 at 2.32 and 1 at 2.73 Å). O6 has 1 W at 1.81 Å and 2 Sm at 2.39 and 2.41 Å. The shortest Bi–W distance is 3.43 Å, Sm–W 3.55 Å, Bi–Bi 3.70 Å, Sm–Sm 3.99 Å and W–W 3.99 Å.", "DFT ends in this structure both from the starting structure and from a learned potential's guess.", "Formation energy: −2.516 eV per atom, from rhombohedral Sm (space group R-3m), rhombohedral Bi (space group R-3m), bcc W (space group Im-3m) and O₂ molecules.", "Magnetism: no moments survive from a start with parallel spins. Sm's 4f moment is left out, since its 4f electrons are held in the core.", "Band gap (r²SCAN+D3): 3.46 eV, indirect, from a point near k = (0.33, 0.37, 0.5) to Γ. The least direct gap is 3.67 eV, at a point near k = (0, 0.21, 0). Spin–orbit coupling, which is left out, may narrow this gap. In our tests on 266 insulators with bismuth, pooled over methods from PBE and r²SCAN to hybrids and G₀W₀, it took 0.45 eV off the gap in the median, and up to 1.7. Here k is in the reciprocal axes of the conventional cell."]}, "run_times": {"this_calculation": ["The learned potential PET-OMat, first guess at the structure, which DFT may not use (52 atoms): 18 s on 4 vCPUs (AMD EPYC).", "Our DFT code, r²SCAN+D3 single point, 3 runs (52 atoms): from 18 s (20 k-points, spin-polarised) to 35 s (60 k-points) on 16 vCPUs (AMD EPYC), summing to 73 s.", "Our DFT code, r²SCAN+D3 relaxation, 2 runs (52 atoms): 30 s (18 k-points, 6 steps) and 36 s (20 k-points, 8 steps) on 16 vCPUs.", "Our DFT code, r²SCAN+D3 single point with band energies, 3 runs (52 atoms, 20 k-points): from 18 s (bands at 14 k-points) to 41 s (bands at 42 k-points) on 16 vCPUs (AMD EPYC), summing to 89 s.", "s-dftd3, D3 dispersion energies at several volumes (52 atoms): 1 s on 4 vCPUs (AMD EPYC).", "Together these used 62 vCPU-minutes."]}}